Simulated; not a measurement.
{"formula": "Zn2Te3O8", "space_group": "C2/c", "property": "point defect", "of": {"defect": "Sb on Te's site", "site": ["Te", "8f", 0.1368, 0.2035, 0.0534]}, "method": {"name": "r²SCAN supercell at one k-point, searched from several starting structures in PBEsol, corrected for its size, and set against HSE06's band edges", "program": "VASP 6.6.1, with our DFT code for the band edges and the permittivity, and pydefect 0.10.1 for the correction", "known_error": "Twenty donors' levels were 0.15 eV from measured ones on average, but the seven deeper than 0.1 eV were 0.4 off and the worst 1.4, and localised holes were up to 0.8 eV too deep; formation energies were 0.5 eV off for Schottky and Frenkel pairs, nearly all in halides, and a like calculation of neutral oxygen vacancies was 0.8 eV off."}, "notes": ["Charges from +1 to −1 were calculated, in a supercell of 78 atoms whose images lie 10.0 Å apart. There, at one mean-value k-point, away from Γ, VASP relaxed nine defect structures with PBEsol, and then, with r²SCAN, the best at each charge that the defect held. A relaxation stops, often at its first step in the second functional, once it is predicted to gain under 4 meV more in the first or 8 meV in the second, and that gain is counted. One that runs out of steps may have up to 50 meV left. The size correction (after Kumagai and Oba) uses a static permittivity of 10 to 29 by axis. Of two sites it is on the one that is lowest at a charge of −1, by 0.10 eV in PBEsol. Its other charges were started only there, and on another site its levels may differ.", "The remaining notes are on the crystal's structure and ground state.", "The gap in r²SCAN is typically 20 to 30% too narrow, by our tests."], "caution": "Some of these results are doubtful; see the notes after them.", "values": {"host_band_gap_eV": 4.75, "stable_charges": [1, 0, -1], "transition_levels": [{"charges": "+1/0", "above_valence_band_eV": 1.5, "below_conduction_band_eV": 3.26}, {"charges": "0/-1", "above_valence_band_eV": 1.58, "below_conduction_band_eV": 3.17, "kind": "hole localised at the defect"}], "formation_energy_with_fermi_level_at_valence_band_top_eV": {"+1": -0.05, "0": 1.45, "-1": 3.03}, "formation_energy_with_fermi_level_in_mid_gap_eV": 0.66, "growth_for_these_energies": {"favours_the_defect": "most", "chemical_potentials_from_elements_at_0_K_eV": {"Sb": -1.39, "Te": 0.0}, "in_equilibrium_with": ["elemental Te", "solid Zn₇Sb₂O₁₂", "solid ZnSb₂O₆ from the Materials Project"]}, "unpaired_electrons": {"+1": 0, "0": 1, "-1": 0}}, "structure": {"cell": {"a": 12.696, "b": 5.192, "c": 11.833, "beta": 99.71}, "sites": [["Zn", "8f", 0.2275, 0.2197, 0.3427], ["Te", "4e", 0, 0.8664, 0.25], ["Te", "8f", 0.1368, 0.2035, 0.0534], ["O", "8f", 0.0815, 0.0908, 0.3545], ["O", "8f", 0.1133, 0.1037, 0.6411], ["O", "8f", 0.1971, 0.388, 0.1863], ["O", "8f", 0.2355, 0.5179, 0.4624]], "relaxed_in": "r²SCAN", "starting_structure": "a measured one from the Crystallography Open Database"}, "ground_state": {"method": "r²SCAN", "program": "our DFT code", "energy_above_hull_meV_per_atom": 0, "magnetic_order": "none"}, "notes_on_the_results": {"notes": ["Aligned by the mean electrostatic potential, HSE06's valence-band top lies 0.59 eV below r²SCAN's, and its conduction-band bottom 0.30 eV above r²SCAN's, whose gap is 3.87 eV with the supercell's settings. These values leave out spin–orbit coupling, which narrows the ground state's gap by 0.03 eV. Unless it is said below, a deep level stays put while those edges move, so its depth changes by that edge's shift.", "At the level (0/−1) the hole is localised on and around one Sb (one with 4 O neighbours). Its energy is taken from the orbital that it empties, in the distorted cell with that orbital filled, since r²SCAN would spread it out, and moves with the valence-band top from r²SCAN to HSE06. In our tests holes that spread this far over their neighbours came out 0.2 to 0.3 eV too deep in a cell of the usual size.", "At a charge of −1, it has 4 O at 1.96 to 2.36 Å, where Te had 4 O at 1.89 to 2.30 Å. At a charge of +1, it has 5 O at 1.91 to 2.05 Å, where Te had 4 O at 1.89 to 2.30 Å, and lies 0.4 Å off the site. At a charge of 0 the defect has the localised hole. 34% of its orbital is on one Sb, with 47% in all on four O nearby. The Sb's 4 bonds to O, of 1.96 to 2.36 Å, shorten by between 0.02 and 0.16 Å. The Sb moves 0.19 Å relative to those neighbours. Farther out, one O at 3.02 Å moves most, by 0.58 Å inwards.", "The following capture's numbers are only for information, and aren't settled, since the carrier is loosely trapped, and in GaN such a one's emission came out 0.8 eV too low. At a charge of 0 the defect can capture an electron from the conduction-band bottom, which frees 3.17 eV. The atoms then move, by 5.3 amu^½ Å in mass-weighted distance, and give 1.27 eV to phonons, so the emission peaks at 1.90 eV. Of that relaxation, 0.35 eV is the correction for the cell's size, mostly for the ions' polarisation beyond it. The motion and its forces are only those within the cell. By the forces that set off that motion, the phonons' mean energy is 51 meV, and so the Huang–Rhys factor is 25. That makes the band 0.60 eV wide at half its height in the cold, and 0.69 eV at 300 K. The two states' parabolas cross 0.71 eV up, which is the classical barrier to capture without light. Any error in HSE06's gap passes into these energies.", "By this method a hole also traps itself in the perfect crystal, by 0.67 eV, so no more than the rest of its depth binds it to the defect.", "O₂ is taken as no richer than at 1000 K and 1 bar, and all else is at 0 K. With the Fermi level less than 0.05 eV above the valence-band top, or less than 1.72 eV below the conduction-band bottom, its energy is below zero, so it would form until it had pushed the Fermi level back.", "The charge 0 is stable by only 0.04 eV, which is within this method's error, so it may not be stable at all. Only the nearest neighbours are listed, so longer bonds may be left out. HSE06 often makes so wide a gap too narrow, by a few tenths of an eV or, in the widest, by over 2 eV, so levels may lie further from one edge or both than is given, and one just inside the true gap may be missed. The edges' error also passes into the formation energies of charged states, and of those with a shallow or localised carrier."]}, "run_times": {"this_property": ["Our DFT code, r²SCAN single point (26 atoms, 24 k-points): 10 s on 4 vCPUs (AMD EPYC 9R45).", "Our DFT code, HSE06 single point with band energies (26 atoms, 16 k-points, bands at 4 k-points): 2.2 min on 16 vCPUs (AMD EPYC).", "Our DFT code, r²SCAN single point with band energies (26 atoms, 60 k-points, bands at 4 k-points): 21 s on 4 vCPUs (Intel Xeon 6975P-C).", "Our DFT code, r²SCAN DFPT Γ-point phonons, permittivity and Born charges with their ground state (26 atoms, 24 k-points, further k-points of its own for the field's response): 78 s on 16 vCPUs (Intel Xeon).", "pydefect, finite-size charge corrections, 15 runs: 2 to 6 s each on 4 vCPUs, summing to 52 s.", "Its runs, timed or not, include those on the perfect crystal, and any on an element, but not those behind its hull of competing phases."]}}